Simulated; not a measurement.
{"formula": "La2MgZnSe5", "space_group": "Cmc2_1", "property": "surface energy and band edges", "of": {"face": "(0 0 1)", "terminations": ["half a plane of Se, with La at 0.65 Å beneath it as cut", "half a plane of Se, with Zn at 1.17 Å beneath it as cut"]}, "method": {"name": "r²SCAN on a slab", "program": "dft"}, "notes": ["The cut leaves half of one plane on each side, and a face that ends in a whole plane can have very different values.", "The cut breaks 9.6 La–Se (3.16 to 3.23 Å), 4.1 Zn–Se (2.41 to 2.58 Å) and 2.8 Mg–Se (2.80 Å) bonds per nm², for the two new faces together.", "The slab's two sides differ, so its energy and stress are their means, and any pair of numbers is in the order of the terminations.", "The slab is bare and stoichiometric. A learned potential (PET-OMat) chose its cut.", "The remaining notes are on the crystal's structure and ground state.", "The gap in r²SCAN is typically 20 to 30% too narrow, by our tests."], "caution": "Some of these results are doubtful; see the notes after them.", "structure": {"cell": {"a": 4.119, "b": 17.619, "c": 12.137}, "sites": [["La", "4a", 0, 0.1149, 0], ["La", "4a", 0, 0.1319, 0.3837], ["Mg", "4a", 0, 0.2036, 0.6749], ["Zn", "4a", 0, 0.4423, 0.2339], ["Se", "4a", 0, 0.0483, 0.63], ["Se", "4a", 0, 0.2882, 0.0246], ["Se", "4a", 0, 0.3115, 0.33], ["Se", "4a", 0, 0.3544, 0.6871], ["Se", "4a", 0, 0.4969, 0.9118]], "relaxed_in": "r²SCAN", "starting_structure": "a calculated one from the Alexandria database", "slab": {"atoms": 72, "thickness_A": 24.3, "surface_cell": {"a": 8.24, "b": 9.05, "gamma": 76.8}}}, "values": {"mean_surface_energy_J_per_m2": null, "ionisation_energy_eV": null, "electron_affinity_eV": null}, "ground_state": {"method": "r²SCAN", "program": "dft", "energy_above_hull_meV_per_atom": 17, "magnetic_order": "none"}, "notes_on_the_results": {"notes": ["As cut, the slab has an electric field inside, from a polar cut or from charge that passes between its sides, and it wasn't relaxed. Another termination of this face needn't have one. Such a field tilts a slab's levels, and makes its energy depend on its thickness. So its figures are unreliable, and none is given as a value."], "on_the_method": {"known_error": "None applies, since it gives no value."}}, "run_times": {"this_property": ["The learned potential PET-OMat, first guess at the structure, which DFT may not use (18 atoms): 10 s on 4 vCPUs (AMD EPYC).", "The learned potential PET-OMat, screening and relaxations of candidate slabs, 4 runs (at most 128 atoms): from 46 s (1 face) to 5.8 min (14 faces) on 16 vCPUs (AMD EPYC), summing to 9.3 min.", "r²SCAN relaxation in a fixed cell, 6 runs (cell with vacuum): from 26 s (36 atoms, 8 k-points, 4 steps) to 5.1 min (144 atoms, 4 k-points, 8 steps) on 16 vCPUs (Intel Xeon), summing to 10 min.", "r²SCAN single point, 8 runs: from 42 s (36 atoms, 3 k-points, cell with vacuum) to 2.2 min (36 atoms, 10 k-points, cell with vacuum) on 4 vCPUs (Intel Xeon), summing to 11 min.", "r²SCAN single point, 21 runs: from 20 s (36 atoms, 18 k-points) to 21 min (108 atoms, 28 k-points, cell with vacuum) on 16 vCPUs (Intel Xeon), summing to 90 min.", "r²SCAN single point with band energies, 3 runs (cell with vacuum): from 2.0 min (54 atoms, 10 k-points, bands at 21 k-points) to 14 min (144 atoms, 6 k-points, bands at 12 k-points) on 16 vCPUs (Intel Xeon), summing to 20 min.", "r²SCAN single point with band energies, 2 runs (18 atoms, bands at 1 k-point): 37 s (20 k-points) and 71 s (60 k-points) on 4 vCPUs (Intel Xeon).", "HSE06 single point with band energies (18 atoms, 60 k-points, bands at 1 k-point): 58 s on 32 vCPUs (Intel Xeon).", "HSE06 single point, 3 runs (cell with vacuum): from 89 s (36 atoms, 3 k-points) to 8.8 min (90 atoms, 2 k-points) on 16 vCPUs (Intel Xeon), summing to 12 min.", "Together these used 39 vCPU-hours.", "These runs were for 8 cuts of its faces together."]}}